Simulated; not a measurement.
{"formula": "Bi2MoO6", "space_group": "P2_1/c", "property": "relaxed structure and ground state", "method": {"name": "RPBE", "program": "dft", "in_general": "The crystal is relaxed with density functional theory in a plane-wave PAW code, using RPBE, a GGA functional, with spin. DFT starts from a learned potential's guess (PET-MAD or PET-OMat) where that lies near the starting structure, and from the starting structure too where the guess goes far. A few collinear magnetic orders are tried wherever a moment survives, and the relaxation keeps the starting symmetry unless such an order lowers it. All this is at 0 K, for perfectly ordered crystals, without zero-point energy, spin–orbit coupling, a Hubbard U or long-range dispersion forces.", "caveats": ["Spin–orbit coupling, which is left out, may narrow this gap. In our tests on 266 insulators with bismuth, pooled over methods from PBE and r²SCAN to hybrids and G₀W₀, it took 0.45 eV off the gap in the median, and up to 1.7."]}, "structure": {"cell": {"a": 18.905, "b": 25.197, "c": 6.123, "beta": 81.24}, "sites": [["Bi", "4e", 0.0338, 0.1957, -0.2162], ["Bi", "4e", 0.1113, 0.7026, 0.2607], ["Bi", "4e", 0.1105, 0.5899, 0.6115], ["Bi", "4e", 0.2551, 0.5896, 1.0831], ["Bi", "4e", 0.2122, 0.2076, 0.2735], ["Bi", "4e", 0.2536, 0.6918, 0.6778], ["Bi", "4e", 0.4089, 0.6971, 0.9587], ["Bi", "4e", 0.366, 0.0743, 0.2035], ["Mo", "4e", 0.0506, 0.0962, 0.3272], ["Mo", "4e", 0.2318, 0.046, -0.2118], ["Mo", "4e", 0.3736, 0.1822, -0.2867], ["Mo", "4e", 0.4194, 0.5732, 0.4583], ["O", "4e", 0.0011, 0.1068, 0.6016], ["O", "4e", -0.0077, 0.252, 0.0586], ["O", "4e", -0.0118, 0.1049, 0.1381], ["O", "4e", 0.0825, 0.6761, 0.6132], ["O", "4e", 0.0876, 0.0332, 0.2981], ["O", "4e", 0.1156, 0.1497, 0.2819], ["O", "4e", 0.193, 0.6159, 0.8114], ["O", "4e", 0.1866, 0.7542, 0.3915], ["O", "4e", 0.1814, 0.6299, 0.3262], ["O", "4e", 0.1585, 0.2394, 0.581], ["O", "4e", 0.1892, -0.0179, -0.1601], ["O", "4e", 0.1714, 0.0929, 0.7253], ["O", "4e", 0.2967, 0.6699, 0.9845], ["O", "4e", 0.2674, 0.0684, 0.0328], ["O", "4e", 0.2997, 0.0345, 0.5526], ["O", "4e", 0.2999, 0.2766, 0.3359], ["O", "4e", 0.3726, 0.7616, 0.1912], ["O", "4e", 0.3546, 0.603, 0.31], ["O", "4e", 0.3956, 0.5053, 0.5247], ["O", "4e", 0.3923, 0.1341, 0.9137], ["O", "4e", 0.3493, 0.1505, 0.4741], ["O", "4e", 0.5057, 0.5772, 0.294], ["O", "4e", 0.4181, 0.6089, 0.7053], ["O", "4e", 0.4515, 0.2198, 0.635]], "relaxed_in": "RPBE", "starting_structure": "a measured one from the Crystallography Open Database", "before_relaxation": {"space_group": "P2_1/c", "cell": {"a": 17.244, "b": 22.429, "c": 5.586, "beta": 90.49}, "sites": [["Bi", "4e", 0.0728, 0.1925, 0.0183], ["Bi", "4e", 0.0895, 0.6906, 0.0668], ["Bi", "4e", 0.0912, 0.5691, 0.4962], ["Bi", "4e", 0.2421, 0.5694, 0.9992], ["Bi", "4e", 0.2432, 0.1954, 0.4969], ["Bi", "4e", 0.2439, 0.6887, 0.563], ["Bi", "4e", 0.4067, 0.6938, 0.9903], ["Bi", "4e", 0.4111, 0.0641, 0.4994], ["Mo", "4e", 0.0837, 0.0686, 0.4985], ["Mo", "4e", 0.2672, 0.0616, 0.0025], ["Mo", "4e", 0.4161, 0.1829, 0.0125], ["Mo", "4e", 0.4179, 0.5567, 0.5033], ["O", "4e", 0.0128, 0.0942, 0.7], ["O", "4e", 0.0151, 0.2485, 0.276], ["O", "4e", 0.0359, 0.0424, 0.246], ["O", "4e", 0.0439, 0.6556, 0.411], ["O", "4e", 0.1361, 0.0092, 0.62], ["O", "4e", 0.1364, 0.134, 0.411], ["O", "4e", 0.1659, 0.6149, 0.749], ["O", "4e", 0.1684, 0.7495, 0.258], ["O", "4e", 0.172, 0.6158, 0.252], ["O", "4e", 0.1813, 0.2485, 0.748], ["O", "4e", 0.2039, 0.0088, 0.122], ["O", "4e", 0.2088, 0.1157, 0.871], ["O", "4e", 0.2982, 0.652, 0.904], ["O", "4e", 0.3129, 0.0991, 0.259], ["O", "4e", 0.3198, 0.0256, 0.76], ["O", "4e", 0.3415, 0.2281, 0.128], ["O", "4e", 0.3498, 0.7453, 0.253], ["O", "4e", 0.3515, 0.6045, 0.366], ["O", "4e", 0.3659, 0.5092, 0.709], ["O", "4e", 0.3733, 0.1375, 0.781], ["O", "4e", 0.4604, 0.1445, 0.253], ["O", "4e", 0.472, 0.5223, 0.269], ["O", "4e", 0.4753, 0.6016, 0.689], ["O", "4e", 0.4882, 0.2275, 0.883]]}}, "values": {"volume_Å3_per_atom": 20.02, "density_g_per_cm3": 5.62, "formation_energy_eV_per_atom": -1.52, "band_gap_eV": 3.39, "least_direct_gap_eV": 3.43, "magnetic_order": "none"}, "measured": ["The calculation began from the structure of COD 1525625 (Begue et al., Solid State Sciences, 2000)."], "notes_on_the_results": {"notes": ["Relaxed Bi₂MoO₆: space group P2_1/c, 144 atoms in the primitive cell, 20.02 Å³ per atom, 5.62 g/cm³", "Neighbours: Bi1 and Bi7 have 5 O (3 at 2.14 to 2.25 and 2 at 2.62 to 2.72 Å) [more O from 3.18 Å]. Bi2 has 5 O at 2.17 to 2.71 Å [2 more O at 3.10 to 3.18 Å]. Bi3 has 6 O (3 at 2.22 to 2.27 and 3 at 2.57 to 2.74 Å). Bi4 has 5 O at 2.13 to 2.59 Å. Bi5 has 5 O (4 at 2.14 to 2.47 and 1 at 2.95 Å) [1 more O at 3.36 Å]. Bi6 has 5 O at 2.16 to 2.80 Å [1 more O at 3.14 Å]. Bi8 has 6 O at 2.28 to 2.53 Å. Mo1, Mo2, Mo3 and Mo4 have 4 O at 1.73 to 1.82 Å [MoO₄ tetrahedron, angles 104 to 114°]. O1 and O11 have 1 Mo at 1.81 Å and 2 Bi at 2.57 to 2.74 Å. O2 and O7 have 3 Bi at 2.14 to 2.44 Å. O3, O15, O18, O21, O22, O23 and O24 have 1 Mo at 1.76 to 1.80 Å and 1 Bi at 2.43 to 2.70 Å (Mo–O–Bi 135 to 164°). O4, O9 and O13 have 3 Bi at 2.13 to 2.33 Å. O5 and O12 have 1 Mo at 1.73 Å. O6, O14, O19 and O20 have 1 Mo at 1.80 to 1.82 Å and 1 Bi at 2.28 to 2.33 Å (Mo–O–Bi 146 to 168°). O8 has 4 Bi (2 at 2.16 to 2.17 and 2 at 2.71 to 2.80 Å, the nearest two 121° apart). O10 has 3 Bi (1 at 2.14, 1 at 2.15 and 1 at 2.72 Å, the nearest two 121° apart). O16 has 1 Mo at 1.81 Å and 2 Bi at 2.47 and 2.95 Å. O17 has 3 Bi (1 at 2.14, 1 at 2.20 and 1 at 2.55 Å, the nearest two 139° apart). The shortest Bi–Bi distance is 3.56 Å and Bi–Mo 3.64 Å.", "DFT ends in this structure from a learned potential's guess, which lay near the starting structure.", "Formation energy: −1.520 eV per atom, from rhombohedral Bi (space group R-3m), bcc Mo (space group Im-3m) and O₂ molecules.", "Magnetism: no moments survive from a start with parallel spins.", "Band gap (RPBE): 3.39 eV, indirect, from the zone-boundary point k = (0.5, 0.5, 0.5) to a point near k = (0.18, 0.08, 0.19). The least direct gap is 3.43 eV, at a point near k = (0.52, 0, 0.48). Spin–orbit coupling, which is left out, may narrow this gap. In our tests on 266 insulators with bismuth, pooled over methods from PBE and r²SCAN to hybrids and G₀W₀, it took 0.45 eV off the gap in the median, and up to 1.7. Here k is in the reciprocal axes of the conventional cell."]}, "run_times": {"this_calculation": ["The learned potential PET-MAD, first guess at the structure, which DFT may not use (144 atoms): 48 s on 4 vCPUs (AMD EPYC).", "RPBE single point, 2 runs (144 atoms): 69 s (6 k-points, spin-polarised) and 4.4 min (16 k-points) on 16 vCPUs.", "RPBE relaxation, 2 runs (144 atoms, 6 k-points): 96 s (2 steps) and 11 min (28 steps) on 16 vCPUs (Intel Xeon).", "RPBE single point with band energies, 3 runs (144 atoms, 6 k-points): from 1.7 min (bands at 20 k-points) to 3.7 min (bands at 32 k-points) on 16 vCPUs (Intel Xeon), summing to 8.6 min.", "Together these used 7.3 vCPU-hours."]}}